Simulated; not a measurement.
{"formula": "Ca2PdSi2", "space_group": "P4/mbm", "property": "electric field gradients and quadrupole couplings", "method": {"name": "r²SCAN", "program": "our DFT code", "known_error": "In our tests on 74 crystals, 83 quadrupole couplings of various elements lay typically 10% from the measured ones, and within 25% four times in five, though small ones can be far off."}, "notes": ["The gradients are for atoms at rest. Vzz is the tensor's principal value of largest size. A coupling is the size of eQVzz/h, for the isotope's tabulated quadrupole moment Q (Stone, IAEA, INDC(NDS)-0833, 2021).", "The gradient at Pd is what is left of large parts that cancel. In our repeats of gradients over 0.3 × 10²¹ V/m² that passed our other checks, our DFT code's and VASP's sizes differed by over a quarter at 3 of 36 sites of Pd and 12 of 55 of Pt."], "caution": "Some of these results are doubtful; see the notes after them.", "values": {"sites": {"Ca": {"Vzz_1e21_V_per_m2": -1.96, "asymmetry": 0.76, "Vzz_axis": "along c", "isotope": "43Ca", "quadrupole_coupling_size_MHz": 1.93, "highest_NQR_line_MHz": 0.388}, "Pd": {"Vzz_1e21_V_per_m2": 3.99, "asymmetry": 0.0, "isotope": "105Pd", "quadrupole_coupling_size_MHz": 63.7, "highest_NQR_line_MHz": 19.1}, "Si": {"Vzz_1e21_V_per_m2": -4.53, "asymmetry": 0.34}}}, "structure": {"cell": {"a": 6.611, "c": 4.64}, "sites": [["Ca", "4g", 0.1707, 0.6707, 0], ["Pd", "2b", 0, 0, 0.5], ["Si", "4h", 0.3664, 0.8664, 0.5]], "relaxed_in": "r²SCAN", "starting_structure": "a calculated one from the Alexandria database"}, "ground_state": {"method": "r²SCAN", "program": "our DFT code", "energy_above_hull_meV_per_atom": 94, "magnetic_order": "none"}, "notes_on_the_results": {"notes": ["At Pd and Si, a coarser mesh of k-points may change the gradient by up to a quarter, or by 0.04 × 10²¹ V/m² where it is small.", "The remaining notes are on the crystal's structure and ground state.", "Another structure of this formula, one from OQMD in space group C2/m, lies 69 meV per atom below the crystal."]}, "run_times": {"this_property": ["Our DFT code, r²SCAN single point with electric field gradients (10 atoms, 1,944 k-points): 19 s on 16 vCPUs (Intel Xeon).", "Our DFT code, r²SCAN single point with electric field gradients (10 atoms, 882 k-points): 32 s on 4 vCPUs (Intel Xeon).", "Together these used 7.2 vCPU-minutes."]}}